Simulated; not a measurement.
{"formula": "GdScH2Br4", "space_group": "P-6m2", "property": "Mössbauer parameters", "of": {"nucleus": "155Gd"}, "method": {"name": "r²SCAN+rVV10", "program": "dft", "known_error": "In our tests its isomer shifts missed 17 measured ones by 0.02 mm/s on average, of a range of 0.7."}, "notes": ["The parameters are for atoms at rest. Velocities are for the γ ray of 86.5 keV. The coupling is eQVzz, for the ground level's tabulated quadrupole moment Q of +1270 mb (Stone, IAEA, INDC(NDS)-0833, 2021).", "The isomer shift is against a source in SmPd₃, from the density at the nucleus by a straight line that is fitted to the measured shifts of 17 sites. Thirteen of those sites are in closely related silicides, and none is in an oxide. In our tests on three metals, Vzz was 0.4 to 1.6 times the measured one.", "Spin–orbit coupling is left out, which can move the gradients at and beside Gd. In our tests it moved some heavy elements' by next to nothing, and Bi's in Bi₂Se₃ by over half.", "The gradients are those of the magnetic state, whose order, uneven filling of the orbitals or slight distortion can give a site a gradient or an asymmetry that the structure's symmetry forbids.", "The remaining notes are on the crystal's structure and ground state.", "The gap of a halide in r²SCAN+rVV10 is typically 25 to 35% too narrow, by our tests.", "r²SCAN+rVV10 can choose the wrong magnetic order, or give one to a crystal that really has none."], "values": {"sites": {"Gd": {"isomer_shift_mm_per_s": 0.56, "quadrupole_coupling_mm_per_s": 4.0, "Vzz_1e21_V_per_m2": 9.08, "asymmetry": 0.0, "Vzz_axis": "along c"}}}, "structure": {"cell": {"a": 3.73, "c": 13.911}, "sites": [["Gd", "1a", 0, 0, 0], ["Sc", "1b", 0, 0, 0.5], ["H", "1c", "1/3", "2/3", 0], ["H", "1f", "2/3", "1/3", 0.5], ["Br", "2h", "1/3", "2/3", 0.3707], ["Br", "2i", "2/3", "1/3", 0.1411]], "relaxed_in": "r²SCAN+rVV10", "starting_structure": "a calculated one from the Open Quantum Materials Database"}, "ground_state": {"method": "r²SCAN+rVV10", "program": "dft", "energy_above_hull_meV_per_atom": 23, "magnetic_order": "antiferromagnetic"}, "notes_on_the_results": {"notes": ["No hyperfine field is given, since in our tests at Eu and Gd its contact part was 3 to 8 times the whole measured field."]}, "run_times": {"this_property": ["r²SCAN+rVV10 single point with electric field gradients (32 atoms, 144 k-points, spin-polarised): 3.4 min on 16 vCPUs (Intel Xeon)."]}}